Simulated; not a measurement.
{"formula": "Li(O2)4", "space_group": "P2/m", "property": "Bader charges", "method": {"name": "r²SCAN+rVV10, with Bader's analysis of the density", "program": "our DFT code", "known_error": "In our tests on over 100 crystals, our DFT code's and VASP's mean charges of an element differed by 0.01 e in the median, and by about 0.3 e at most, in perchlorates, where our DFT code's match a calculation with all the electrons."}, "notes": ["Sites are numbered by element in the order of the structure's list, and are given only where an element's atoms differ by 0.05 e or more.", "A Bader charge is not an oxidation state: in a salt it's usually smaller, and in an alloy it also counts how the atoms share the space.", "Our own script averages the atoms' charges, and gives any maximum of the density on a bond between two like atoms of a non-metal or metalloid to those atoms.", "Electrons between the atoms, as in an electride, count as an atom's unless the density has a maximum there.", "The remaining notes are on the crystal's structure and ground state.", "r²SCAN+rVV10 can give a metal moments that are too large, or that the real one lacks, and can choose the wrong order."], "caution": "The crystal's structure or ground state is in some doubt; see the notes after the results.", "structure": {"cell": {"a": 4.127, "b": 5.707, "c": 4.862, "beta": 113.87}, "sites": [["Li", "1a", 0, 0, 0], ["O", "2m", 0.3346, 0, 0.4492], ["O", "2n", 0.3407, 0.5, 0.4442], ["O", "4o", 0.3366, 0.2509, 0.9455]], "relaxed_in": "r²SCAN+rVV10", "starting_structure": "a calculated one from the Alexandria database"}, "values": {"mean_charges_e": {"Li": 0.91, "O": -0.11}, "charges_of_unlike_sites_e": {"O1": -0.19, "O2": 0.01, "O3": -0.14}, "mean_basin_volumes_Å3": {"Li": 3.0, "O": 12.7}}, "ground_state": {"method": "r²SCAN+rVV10", "program": "our DFT code", "energy_above_hull_meV_per_atom": 51, "magnetic_order": "antiferromagnetic", "kind_of_order_is_decided_in_this_method": false}, "notes_on_the_results": {"notes": ["The remaining notes are on the crystal's structure and ground state.", "The crystal's relaxation began in space group P1 with 9 atoms in the primitive cell, and ended within 0.03 Å of the higher symmetry of space group P2/m.", "Another structure of this formula, one from the Materials Project in space group R-3m, lies 7 meV per atom below the crystal.", "The magnetic order is undecided, since the lowest states are too close to rank with confidence.", "The crystal's O₂ or O₃ groups have unpaired electrons, which r²SCAN+rVV10 spreads into a band. The superoxides of K, Rb and Cs are really insulators (Kováčik et al., 2012, arXiv:1206.1423), and this crystal may well be one too."]}, "run_times": {"this_property": ["Our DFT code, r²SCAN+rVV10 single point with Bader charges (18 atoms, 480 k-points, spin-polarised): 69 s on 16 vCPUs (AMD EPYC)."]}}